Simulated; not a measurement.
{"formula": "NaP15", "space_group": "P-1", "property": "point defect", "of": {"defect": "As on P's site", "site": ["P", "2i", 0.1073, 0.9133, 0.3515]}, "method": {"name": "r²SCAN+rVV10 supercell at one k-point, searched from several starting structures in PBEsol, corrected for its size, and set against HSE06's band edges", "program": "VASP 6.6.1, with our DFT code for the band edges and the permittivity, and pydefect 0.10.1 for the correction"}, "notes": ["The remaining notes are on the crystal's structure and ground state.", "The gap in r²SCAN+rVV10 is typically 20 to 30% too narrow, by our tests."], "caution": "Some of these results are doubtful; see the notes after them.", "values": {"host_band_gap_eV": 2.04, "stable_charges": [0], "transition_levels": [], "formation_energy_with_fermi_level_at_valence_band_top_eV": {"+2": 0.59, "+1": 0.11, "0": 0.04}, "formation_energy_with_fermi_level_in_mid_gap_eV": 0.04, "growth_for_these_energies": {"favours_the_defect": "most", "chemical_potentials_from_elements_at_0_K_eV": {"As": 0.0, "P": -0.02}, "in_equilibrium_with": ["elemental As", "solid NaP₇ from the Materials Project"]}}, "structure": {"cell": {"a": 6.965, "b": 9.101, "c": 11.546, "alpha": 92.58, "beta": 100.03, "gamma": 106.96}, "sites": [["Na", "2i", 0.2109, 0.2113, 0.4985], ["P", "2i", 0.0122, 0.3392, 0.9037], ["P", "2i", 0.0221, 0.4446, 0.3361], ["P", "2i", 0.0193, 0.9013, 0.1614], ["P", "2i", 0.1073, 0.9133, 0.3515], ["P", "2i", 0.1054, 0.758, 0.7959], ["P", "2i", 0.2147, 0.5945, 0.2312], ["P", "2i", 0.2582, 0.4796, 0.6703], ["P", "2i", 0.2859, 0.8635, 0.6662], ["P", "2i", 0.3074, 0.9883, 0.0942], ["P", "2i", 0.3119, 0.4533, 0.8631], ["P", "2i", 0.3382, 0.6885, 0.9326], ["P", "2i", 0.3487, 0.8082, 0.3556], ["P", "2i", 0.3765, 0.2377, 0.1354], ["P", "2i", 0.4656, 0.0804, 0.7726], ["P", "2i", 0.4937, 0.7152, 0.6716]], "relaxed_in": "r²SCAN+rVV10", "starting_structure": "a calculated one from the Materials Project"}, "ground_state": {"method": "r²SCAN+rVV10", "program": "our DFT code", "energy_above_hull_meV_per_atom": 0, "magnetic_order": "none"}, "notes_on_the_results": {"notes": ["Charges from +2 to −2 were calculated, in a supercell of 64 atoms whose images lie 9.7 Å apart. There, at one mean-value k-point, away from Γ, VASP relaxed 17 defect structures with PBEsol, and then, with r²SCAN+rVV10, the best at each charge that the defect held. A relaxation stops, often at its first step in the second functional, once it is predicted to gain under 4 meV more in the first or 8 meV in the second, and that gain is counted. One that runs out of steps may have up to 50 meV left. The size correction (after Kumagai and Oba) uses a static permittivity of 7.7 to 11.4 by axis. Of three sites it is on the one that is lowest at a charge of 0, by 0.03 and 0.12 eV in PBEsol. Its other charges were started only there, and on another site its levels may differ. Of the 15 sites that P has, only three were calculated.", "Aligned by the mean electrostatic potential, HSE06's valence-band top lies 0.26 eV below r²SCAN+rVV10's, and its conduction-band bottom 0.24 eV above r²SCAN+rVV10's, whose gap is 1.54 eV with the supercell's settings. Unless it is said below, a deep level stays put while those edges move, so its depth changes by that edge's shift.", "The defect is neutral at every Fermi level, with no level in the gap. No positive state was found to be stable in the gap (though the crossing (+1/0) lies only 0.07 eV inside the valence band).", "At a charge of 0, it has 2 P at 2.29 Å, where P had 2 P at 2.16 Å.", "At a charge of +2 it or the atoms near it can rearrange, but the best such structure that was found misses being stable by 0.56 eV where it comes nearest: it has 3 P at 2.33 to 2.41 Å, where P had 2 P at 2.16 Å, and lies 0.5 Å off the site.", "At a charge of +1, where it isn't stable, the last carriers may be the band's own, which only so small a cell holds near the defect. An electron that might trap itself beside it wasn't sought. Only the nearest neighbours are listed, so longer bonds may be left out."], "on_the_method": {"known_error": "This sort of defect wasn't checked systematically, but donors' levels deeper than 0.1 eV were 0.4 eV from measured ones on average, and anion vacancies' 0.6 eV; formation energies were 0.5 eV off for Schottky and Frenkel pairs, nearly all in halides, and a like calculation of neutral oxygen vacancies was 0.8 eV off."}}, "run_times": {"this_property": ["Our DFT code, r²SCAN single point, 2 runs (32 atoms): 8 s (18 k-points) and 24 s (72 k-points) on 16 vCPUs (AMD EPYC).", "Our DFT code, r²SCAN single point with band energies, 3 runs (32 atoms, 18 k-points): from 15 s (bands at 30 k-points) to 31 s (bands at 96 k-points) on 16 vCPUs (AMD EPYC), summing to 71 s.", "Our DFT code, HSE06 single point with band energies (32 atoms, 18 k-points, bands at 5 k-points): 4.5 min on 32 vCPUs (Intel Xeon).", "Our DFT code, r²SCAN single point with band energies (32 atoms, 30 k-points, bands at 4 k-points): 16 s on 16 vCPUs (Intel Xeon).", "Our DFT code, r²SCAN DFPT Γ-point phonons, permittivity and Born charges with their ground state (32 atoms, 24 k-points, further k-points of its own for the field's response): 4.3 min on 16 vCPUs (Intel Xeon).", "pydefect, finite-size charge corrections, 14 runs: 2 to 3 s each on 4 vCPUs (AMD EPYC), summing to 36 s.", "Its runs, timed or not, include those on the perfect crystal, and any on an element, but not those behind its hull of competing phases."]}}